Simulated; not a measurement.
{"formula": "Cr5Ga", "space_group": "Cmmm", "property": "optical response and colour of a metal", "method": {"name": "r²SCAN", "program": "dft", "known_error": "In our tests on 21 metals, its reflectance near 633 nm missed the measured one by 4 percentage points in the median, but by 19 to 28 in copper, TiN and AuAl₂, and in an earlier test by 38 in VN."}, "notes": ["The spectrum is that of independent particles, without local fields or spin–orbit coupling. The free electrons' damping isn't calculated, but taken as 0.1 eV. The transitions between bands are smeared by 0.1 eV, and their lifetimes, which would smooth peaks and dips, are left out.", "A reflectance is a flat surface's at normal incidence, and the colour is that of its mirror reflection in daylight. They and ε are means over polarisations. The film is free-standing and has that mean ε, and the sunlight is AM1.5G. The sphere is far smaller than the wavelength, and a value for a range is a mean over photon energy. The dip is the lowest clear local minimum from 390 to 750 nm, and its place is only rough.", "These are the figures of the magnetic order that is given, and can change much with that order. The plasma energy and colour can be far off if the moments are false.", "The remaining notes are on the crystal's structure and ground state.", "r²SCAN puts the magnetic metals Cr, Fe and Co too low in energy beside many of their compounds, so one that has been made can seem unstable, most of all where that element is among its competing phases.", "r²SCAN can give a metal moments that are too large, or that the real one lacks, and can choose the wrong order.", "r²SCAN's large moments on Cr made several metals' volumes over 5% too large in our tests."], "caution": "Some of these results are doubtful; see the notes after them.", "structure": {"cell": {"a": 4.219, "b": 12.648, "c": 2.997}, "sites": [["Cr", "2a", 0, 0, 0], ["Cr", "4i", 0, 0.3301, 0], ["Cr", "4j", 0, 0.1653, 0.5], ["Ga", "2c", 0.5, 0, 0.5]], "relaxed_in": "r²SCAN", "starting_structure": "a calculated one from the Alexandria database"}, "values": {"unscreened_plasma_energy_of_free_electrons_eV": null, "polarisation_of_plasmon_and_onset": "none, as they are those of the mean ε", "lowest_plasmon_eV": null, "interband_onset_eV": null, "reflectance_percent": {"450 nm": 49, "550 nm": 48, "633 nm": 50, "650 nm": 50}, "permittivity_at_633_nm": {"ε1": 8.7, "ε2": 20}, "dip_in_reflectance": {"wavelength_nm": 520, "reflectance_percent": 47}, "interband_ε2": {"0.5 eV": 14, "0.75 eV": 23, "1 eV": 29, "1.25 eV": 39, "1.5 eV": 32, "2 eV": 20, "3 eV": 22, "5 eV": 11}, "colour_CIELAB": {"L*": 75, "a*": 2, "b*": -1, "C*": 2}, "sunlight_absorbed_by_an_opaque_piece_percent": 46, "daylight_through_a_10_nm_film_percent": 23, "width_of_hyperbolic_range_eV": 0.0, "absorption_of_a_small_sphere_in_water_um2_per_um3": {"400 to 700 nm": 9.0, "700 to 1350 nm": 3.2}, "mean_interband_ε2_from_800_to_2500_nm": 29}, "ground_state": {"method": "r²SCAN", "program": "dft", "energy_above_hull_meV_per_atom": 18, "magnetic_order": "ferrimagnetic"}, "notes_on_the_results": {"notes": ["In this method it is a semimetal, whose few free carriers depend on how the Fermi level is smeared. Their plasma energy comes out about 0.8 eV (0.5 along a, 0.6 along b and 1.2 along c), which is too rough to count as a value, and the plasmon gets none either.", "Up to 8 eV, the mean ε₂ of the transitions between bands has local peaks of 39 at 1.3 eV and 24 at 3.5 eV. It is already over 1 at 0.3 eV, the lowest energy that is looked at, so no onset is given.", "At 633 nm, depending on the polarisation, it reflects 50% along a, 52% along b and 47% along c, a contrast of 5 points.", "The absorption of a small sphere of it in water has no strong, clear peak between 0.5 and 5 eV, but rises to 42 μm² per μm³ by 5 eV. The sphere's plasmon needs ε₁ near −3.5 and a small ε₂.", "From 3.55 eV to 3.72 eV, ε₁ is negative for one polarisation and positive for another. But to count as hyperbolic it has to be larger in size than ε₂ in both, and no such range is 0.05 eV wide. Within that stretch it comes nearest at 3.63 eV, where ε is −0.64 + 24i along a, 1.9 + 23i along b and −1.6 + 23i along c."]}, "run_times": {"this_property": ["r²SCAN single point with independent-particle optics (6 atoms, 1,080 k-points, 51 empty bands, spin-polarised): 54 min on 4 vCPUs (AMD EPYC)."]}}